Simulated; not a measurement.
{"formula": "Ca2CrNbO6", "space_group": "Fm-3m", "property": "magnetic ordering temperature, exchange couplings and magnons", "method": {"name": "r²SCAN linear response, with a classical Monte Carlo", "program": "The DFT code and UppASD 6.0.2", "known_error": "On insulators it came within a fifth of the measured ordering temperature for 10 of 16 in our first test, but within a quarter for only 3 of 11 in a second, where it gave 0.5 to 5 times the measured one."}, "notes": ["These values belong to the calculated collinear order, which may well not be the real one, and another order would have others.", "The spins are turned slightly, with all the electrons free to relax, and the energy is mapped on E = −Σ J e·e over pairs of unit vectors, so a positive J favours parallel spins.", "The response is on a k-mesh of 72 points, with 212 empty bands and a smearing of 0.05 eV.", "The response leaves out the U with which the crystal was relaxed.", "The model leaves out anisotropy, which can hold a collinear order against a small gain.", "The Curie–Weiss temperature is much rougher than an ordering temperature, and can have the wrong sign where couplings compete.", "A coupling's neighbours are the number of such pairs that an atom of its first site has, on average.", "With the same couplings, quantum spins S would have mean-field and Curie–Weiss temperatures (S + 1)/S times as large as these classical ones.", "For Cr, Mn, Fe and Ni, r²SCAN's couplings are about 1.1 to 1.7 times too strong (judging by Alaei et al., arXiv:2504.15764). Classical spins order too low, which partly hides that in the temperature.", "The remaining notes are on the crystal's structure and ground state.", "In our tests on oxides, the gap in r²SCAN with a U missed measured ones by 0.5 eV on average, and was about as often too wide as too narrow.", "r²SCAN+U can choose the wrong magnetic order, or give one to a crystal that really has none."], "caution": "Some of these results are doubtful; see the notes after them.", "structure": {"cell": {"a": 7.784}, "sites": [["Ca", "8c", 0.25, 0.25, 0.25], ["Cr", "4a", 0, 0, 0], ["Nb", "4b", 0.5, 0.5, 0.5], ["O", "24e", 0.2486, 0, 0]], "relaxed_in": "r²SCAN+U (U = 1 eV on Cr)", "starting_structure": "a calculated one from the Alexandria database"}, "values": {"neel_temperature_K": null, "mean_field_temperature_K": null, "curie_weiss_temperature_K": -277, "model_keeps_the_order": false, "magnon_bandwidth_meV": null, "mean_spins_with_what_they_induce_μB": {"Cr": 2.94}, "chief_couplings": [{"pair": "Cr–Cr", "distance_Å": 5.5, "neighbours": 12, "spins": "67% opposed", "J_meV": -5.95}, {"pair": "Cr–Cr", "distance_Å": 7.78, "neighbours": 4, "spins": "parallel", "J_meV": 0.04}, {"pair": "Cr–Cr", "distance_Å": 7.78, "neighbours": 2, "spins": "parallel", "J_meV": 0.0}, {"pair": "Cr–Cr", "distance_Å": 9.53, "neighbours": 24, "spins": "67% opposed", "J_meV": -0.03}]}, "ground_state": {"method": "r²SCAN+U", "program": "dft", "energy_above_hull_meV_per_atom": 82, "magnetic_order": "antiferromagnetic"}, "notes_on_the_results": {"notes": ["In this calculation it is an insulator.", "All of one atom's couplings add up to: Cr +15.1 meV. In such a sum each counts as positive where it favours this order. The model fades them out between 7 and 14 Å, and each sum is of the faded ones, though the chief couplings are given whole. Pairs that the crystal's symmetry relates have different couplings in this order, which no Heisenberg model on a rigid lattice would give. The couplings are therefore averaged, and then add up to: Cr +24.3 meV. In the model, parallel spins lie 48 meV per spin above this order, with the structure held.", "In the model this order is stable against every small turn, so no spiral, canting or other order lies lower. That is for the averaged couplings. With those that were calculated, a small turn lowers this order's energy markedly, so a canted state or another order may lie lower.", "In a classical Monte Carlo (UppASD) it orders at 34 K, against 94 K in mean field. Couplings that oppose this order cancel 50% of those that favour it. The Monte Carlo's figure is sensitive to errors in that share.", "Magnons, by UppASD's linear spin-wave theory without anisotropy: their band is 33 meV wide, and long waves travel at 19 km/s in the fastest direction and 3.1 in the slowest.", "Since the couplings that were calculated leave this order far from stable, neither its ordering temperatures nor its magnons count as values.", "In our tests this response put near neighbours' couplings up to about 4 meV too far in favour of the order that it started from. With couplings as weak as these, that can decide whether the order is stable, and raise its temperature and its magnons' energies and speeds.", "The remaining notes are on the crystal's structure and ground state.", "The crystal lies 82 meV per atom above another structure of this formula, one from our own calculations in space group P2_1/c."]}, "run_times": {"this_property": ["r²SCAN single point (20 atoms, 64 k-points, spin-polarised, light settings): 20 s on 4 vCPUs (Intel Xeon).", "r²SCAN single point with exchange couplings (20 atoms, 72 k-points, spin-polarised): 2.7 min on 16 vCPUs (Intel Xeon).", "UppASD, classical Heisenberg Monte Carlo temperature scan with the model's ground state and spin waves (2 spins and 86 couplings per cell, supercells of some thousands of spins): 17 s on 16 vCPUs (Intel Xeon).", "Together these used 49 vCPU-minutes."]}}